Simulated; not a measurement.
{"formula": "CsNiPaTe3", "space_group": "P2_1/m", "property": "band gap", "method": {"name": "HSE06, without phonons or spin–orbit coupling", "program": "dft", "known_error": "We have no test on such magnets, and in our tests on 44 magnetic insulators of 3d metals HSE06 missed the measured gap by 0.7 eV on average."}, "notes": ["The least direct gap is taken within one spin.", "HSE06's band edges were sought on its k-mesh, at points where the ground state's bands lie at or near their edges, and where its own levels pointed to a narrower gap. So a place that symmetry doesn't fix is usually taken from those bands, and is only rough.", "HSE06 can open a false gap in a magnetic chalcogenide, pnictide or intermetallic compound of V, Cr, Fe, Co or Ni that is really a metal, or make a real gap far too wide: in one of our tests three times the measured one.", "HSE06 with spin–orbit coupling isn't set up here for magnets.", "Spin–orbit coupling, which is left out, may change this gap.", "Coordinates of k are in the reciprocal axes of the conventional cell.", "The remaining notes are on the crystal's structure and ground state.", "Few compounds of Pa have been made, so a missing competing phase is likelier than usual.", "DFT can miss strong correlation in the 5f bands of protactinium, so the real states at the Fermi level may be quite different."], "caution": "The crystal's structure or ground state is in some doubt; see the notes after the results.", "values": {"band_gap_eV": 0.79, "gap_type": "indirect", "valence_top_at": "zone-boundary point k = (0.5, 0, 0)", "conduction_bottom_at": "near k = (0.5, 0.11, −0.08)", "least_direct_gap_eV": 0.89, "least_direct_gap_at": "near k = (0.43, 0.06, −0.12)", "band_gap_with_spin_orbit_eV": null, "sizes_of_the_largest_moments_within_atomic_spheres_μB": {"Ni": 0.86, "Pa": 0.72}}, "structure": {"cell": {"a": 10.223, "b": 4.161, "c": 10.674, "beta": 115.02}, "sites": [["Cs", "2e", 0.2362, 0.25, 0.2741], ["Ni", "2e", 0.113, 0.25, 0.6486], ["Pa", "2e", 0.7037, 0.25, 0.1656], ["Te", "2e", 0.1044, 0.25, 0.8809], ["Te", "2e", 0.5258, 0.25, 0.8436], ["Te", "2e", 0.8333, 0.25, 0.4679]], "relaxed_in": "r²SCAN+rVV10", "starting_structure": "a calculated one from the Alexandria database"}, "ground_state": {"method": "r²SCAN+rVV10", "program": "dft", "energy_above_hull_meV_per_atom": 47, "band_gap_eV": 0.0, "band_gap_with_spin_orbit_eV": 0.0, "magnetic_order": "ferrimagnetic", "kind_of_order_is_decided_in_this_method": false}, "notes_on_the_results": {"notes": ["At their nearest, the two edges' k-points lie 0.18 Å⁻¹ apart.", "Both edges belong to the majority spin.", "The structure was relaxed as a metal's, since r²SCAN+rVV10 leaves it no gap.", "The remaining notes are on the crystal's structure and ground state.", "DFT often gives a metal weak moments that the real one lacks, so this one's may not be real.", "Spin–orbit coupling takes the ground state's density of states at the Fermi level from 0.34 to 0.51 per eV per atom. So large a change may come from a sharp peak, and is then unreliable.", "Spin–orbit coupling takes the ground state's largest spin moment from 0.29 to 0.18 μB."]}, "run_times": {"this_property": ["HSE06 single point with band energies, 5 runs (12 atoms, 48 k-points, spin-polarised): from 24 min to 36 min (both of those: bands at 5 k-points) on 32 vCPUs (Intel Xeon), summing to 2.4 h.", "PBEsol+U single point, 2 runs (12 atoms, 12 k-points, spin-polarised): 34 to 65 s each on 4 vCPUs (Intel Xeon).", "PBEsol+U search for the lowest filling of the orbitals (12 atoms, 12 k-points, spin-polarised, light settings): 3.9 min on 4 vCPUs (Intel Xeon).", "Together these used 76 vCPU-hours."]}}